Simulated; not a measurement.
{"formula": "RbK2In3Br6", "space_group": "C2/m", "property": "orbital make-up of the electronic states", "method": {"name": "r²SCAN+rVV10, with Löwdin's projections of the states", "program": "our DFT code", "known_error": "In our tests on 61 crystals, our DFT code and VASP agreed within 0.05 eV on a centre and 1 point on a share nine times in ten, but another choice of orbitals often changes a share by 10 to 60% of itself, and typically moves a centre by 0.1 eV, or by 0.3 for an early metal's d and 0.7 for a metal's p."}, "notes": ["Our DFT code projects the states on free atoms' orbitals, made orthogonal by Löwdin's method, and our own script averages over energy, so counts and shares are approximate.", "A shell's centre is the mean energy of the middle 80% of its filled states, over all its element's atoms, and its marks are the means around their 10% and 90% points. Its count includes its share of the bonds, so a formally empty shell has one too.", "Energies are from the valence-band top, and states are counted down to −17 eV. A shell may have gaps between its marks, so its centre is a mean and needn't be a level. Weight in a distant band can pull a mark far out, and the centre too.", "The shares of the highest filled and the lowest empty state are means over any states that are degenerate with them. Those within 0.3 eV can differ, since a flatter band nearby can outweigh that state.", "The rest of the states lies in shells that aren't named, such as most elements' outer s, or in no orbital, as between the atoms. Most metals' empty p shells aren't projected on, so their neighbours' counts and shares take in part of that weight.", "These states are calculated without spin–orbit coupling, which would split Br 4p, In 5p and Rb 4p.", "The remaining notes are on the crystal's structure and ground state.", "The gap of a halide in r²SCAN+rVV10 is typically 25 to 35% too narrow, by our tests."], "structure": {"cell": {"a": 20.391, "b": 4.663, "c": 9.387, "beta": 103.05}, "sites": [["Rb", "2a", 0, 0, 0], ["K", "4i", 0.3317, 0, 0.6602], ["In", "2c", 0, 0, 0.5], ["In", "4i", 0.3331, 0, 0.1664], ["Br", "4i", 0.1686, 0, 0.5864], ["Br", "4i", 0.1733, 0, 0.0967], ["Br", "4i", 0.4941, 0, 0.7408]], "relaxed_in": "r²SCAN+rVV10", "starting_structure": "a calculated one from the Alexandria database"}, "values": {"filled_shells": {"Rb 4p": {"electrons_per_atom": 6.0, "centre_eV": -10.13, "lower_mark_eV": -10.2, "upper_mark_eV": -10.1}, "K 3p": {"electrons_per_atom": 6.0, "centre_eV": -12.86, "lower_mark_eV": -13.0, "upper_mark_eV": -12.8}, "In 5s": {"electrons_per_atom": 1.9, "centre_eV": -2.24, "lower_mark_eV": -4.0, "upper_mark_eV": -0.1}, "In 5p": {"electrons_per_atom": 0.8, "centre_eV": null, "lower_mark_eV": null, "upper_mark_eV": -2.0}, "Br 4p": {"electrons_per_atom": 5.6, "centre_eV": -2.07, "lower_mark_eV": -3.2, "upper_mark_eV": -1.0}}, "shares_within_0.3_eV_of_the_valence_band_top_percent": {"Br 4p": 52, "In 5s": 45, "the rest": 3}, "shares_within_0.3_eV_of_the_conduction_band_bottom_percent": {"In 5p": 66, "Br 4p": 2, "the rest": 31}, "shares_of_the_highest_filled_state_percent": {"Br 4p": 51, "In 5s": 47, "the rest": 2}, "shares_of_the_lowest_empty_state_percent": {"In 5p": 63, "the rest": 37}}, "ground_state": {"method": "r²SCAN+rVV10", "program": "our DFT code", "energy_above_hull_meV_per_atom": 53, "magnetic_order": "none"}, "notes_on_the_results": {"notes": ["Part of In 5p lies far down, among the s bands, which pull its lower mark down to −14.3 eV, and can pull its centre too, which comes out at −3.90 eV, so neither is given as a value.", "The highest energy at which Rb 4p holds most of the states is −10.05 eV, and the next band begins 5.95 eV above that. The highest energy at which K 3p holds most of the states is −12.75 eV, and the next band begins 2.55 eV above that."]}, "run_times": {"this_property": ["Our DFT code, r²SCAN+rVV10 single point with density of states (12 atoms, 108 k-points, 864-point k-mesh for the density of states): 82 s on 16 vCPUs (Intel Xeon)."]}}